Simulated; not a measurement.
{"material": "HfO2 with Al on 6.25% of the cation sites and Ta on 6.25% of the cation sites, as a (001) film at -2% biaxial strain", "wanted": "its permittivity, stiffness and piezoelectric constants", "series": ["Fluorite oxides with 2 Al on cation sites and 2 Ta on cation sites, in a cell of 32 formula units, as a (001) film at -2% strain: the host changes", "HfO2 with 2 X on cation sites and 2 Ta on cation sites, in a cell of 32 formula units, as a (001) film at -2% strain: the element X changes", "HfO2 with 2 Al on cation sites and 2 Ta on cation sites, in a cell of 32 formula units, as a (001) film: the strain changes"], "method": "Plane-wave PAW DFT in our DFT code, at 0 K, in a neutral periodic cell of 32 formula units, Hf28Al2Ta2O64, with a smooth cutoff centred at 570 eV (510 in HSE06). Structures were searched with the learned potential PET-MAD, and relaxed on the forces of r²SCAN+rVV10. The cations are in one fixed quasi-random arrangement. The search for the tetragonal phase leans against forms in which Hf and Zr lose their eighth bond, so such a form can lie lower. The film is a bulk cell with no surfaces, whose plane is held at this strain from the same composition's stress-free polar phase (positive is tensile). It can stretch and shear out of that plane. The other phases are clamped to that plane, each in the lowest of the orientations that fit it best. One that wasn't found may last in an orientation that fits less well. Values in r²SCAN, PBEsol and LDA are each relaxed again in that functional, on its own lattice. Gaps are between the last filled and the first empty level on four k-points that include Γ, after a search for lower electronic states, and HSE06's are on the r²SCAN+rVV10 structures. Optical permittivities and Born charges are by perturbation theory, on k-points that our DFT code refines. The ions' harmonic response, the stiffness and the Berry phases are by finite differences on the k-point (¼, ¼, ¼).", "definitions": "Permittivities are relative and at fixed strain, stiffnesses are at fixed field, and piezoelectric constants are the proper ones. All are those of one domain, with no part from moving walls, hopping defects or a change of phase. Axes 1, 2 and 3 are x, y and z, which lie along or near each cell's a, b and c. In the polar phase a is the long axis, and c points along the polarisation as counted from the fluorite structure. The tetragonal phase has a cell like the fluorite's, and its fourfold axis is that of its largest shift, which is usually a. d33f is along the normal of the film, with the plane across it clamped. A mean is a third of the trace. Stiffnesses are the slopes of the stress in the strained state, and C13 is that of σ3. The effective polar frequency is that at which one vibration with all the Born charges' strength would give the ions' part of the permittivity. The shifts are means along axis 3, for a field or a strain along it, and linearity is tested only there. Coordinations are Hoppe's effective ones.", "known_errors": ["Mean errors of r²SCAN+rVV10 against measurements at room temperature, with marks that were set beforehand: monoclinic and polar fluorites' static permittivity, 17% on 4 values (mark 25%); bulk yttria-stabilised zirconia's static permittivity, 21% on 4 values (mark 20%) and 44% on 1 change with doping, which misses; doped tetragonal and cubic films' static permittivity, 41% on 6 values (mark 25%), which misses; yttria-stabilised zirconia's optical permittivity, 9% on 1 value (mark 10%).", "For HfO2 and its alloys alone, the sizes were off by these amounts: static permittivity −31 to +145% (8 values).", "For ZrO2 and its alloys alone, the sizes were off by these amounts: static permittivity −11 to +27% (6 values); optical permittivity +9% (1 value).", "Laboratories differ by up to about half on these permittivities. Stiffnesses, piezoelectric constants, strained films and uncompensated vacancies weren't checked against measurements.", "Against denser k-meshes, in one or two doped cells, the semilocal permittivities, stiffnesses and e33 moved by 0.2% at most, and the shears' e by under 2%, but the one k-point splits tetragonal HfO2's two equal principal values by up to 6%.", "In 16 polar cells VASP, along our DFT code's patterns of shifts, differed on average by 2.9% in the ions' part of ε33, 3.7% in e33 and 0.6% in C33.", "In 3 doped hafnias, the standard deviation between two or three quasi-random arrangements was 0 to 2% in the monoclinic phase's mean static permittivity, 1 to 5% in the polar one's, 18 to 39% in the tetragonal one's and 7 to 43% in e33.", "In 5 doped zirconias, the standard deviation between two or three quasi-random arrangements was 0 to 1% in the monoclinic phase's mean static permittivity, 1 to 10% in the polar one's, 2 to 7% in the tetragonal one's and 3 to 32% in e33."], "doubts": ["Some of these results are doubtful; see the notes after them."], "phases": {"polar orthorhombic (Pca2₁)": {"mean_static_permittivity": {"r²SCAN+rVV10": 20.0, "r²SCAN": 20.5, "PBEsol": 21.4, "LDA": 20.4}, "static_permittivity_normal_to_the_film": {"r²SCAN+rVV10": 21.3, "r²SCAN": 22.0, "PBEsol": 22.2, "LDA": 21.0}, "static_permittivity_11_22_33": {"r²SCAN+rVV10": [17.7, 20.9, 21.3], "r²SCAN": [18.1, 21.5, 22.0], "PBEsol": [18.9, 22.9, 22.2], "LDA": [18.2, 22.1, 21.0]}, "mean_optical_permittivity": {"r²SCAN+rVV10": 4.74, "r²SCAN": 4.72, "PBEsol": 5.15, "LDA": 5.17}, "e33_C_per_m2": {"r²SCAN+rVV10": -0.83, "r²SCAN": -0.7, "PBEsol": -0.8, "LDA": -0.99}, "e31_C_per_m2": {"r²SCAN+rVV10": -1.28, "r²SCAN": -1.49, "PBEsol": -1.28, "LDA": -1.1}, "e32_C_per_m2": {"r²SCAN+rVV10": -1.55, "r²SCAN": -1.53, "PBEsol": -1.51, "LDA": -1.5}, "e15_C_per_m2": {"r²SCAN+rVV10": -0.18, "r²SCAN": -0.22, "PBEsol": -0.22, "LDA": -0.19}, "e24_C_per_m2": {"r²SCAN+rVV10": 0.66, "r²SCAN": 0.67, "PBEsol": 0.66, "LDA": 0.68}, "d33f_pm_per_V": {"r²SCAN+rVV10": -1.98, "r²SCAN": -1.66, "PBEsol": -2.0, "LDA": -2.36}, "C11_C22_C33_GPa": {"r²SCAN+rVV10": [458, 417, 428], "r²SCAN": [438, 416, 427], "PBEsol": [436, 399, 409], "LDA": [470, 418, 428]}, "C23_C13_C12_GPa": {"r²SCAN+rVV10": [155, 135, 194], "r²SCAN": [153, 127, 184], "PBEsol": [150, 132, 187], "LDA": [160, 147, 207]}, "C44_C55_C66_GPa": {"r²SCAN+rVV10": [99, 102, 139], "r²SCAN": [98, 97, 136], "PBEsol": [90, 93, 119], "LDA": [95, 100, 125]}, "gap_eV": {"r²SCAN+rVV10": 4.24, "r²SCAN": 4.25, "PBEsol": 3.73, "LDA": 3.71, "HSE06": 5.4}, "lattice_constants_A": {"r²SCAN+rVV10": [5.129, 4.88, 5.087], "r²SCAN": [5.151, 4.891, 5.099], "PBEsol": [5.125, 4.881, 5.086], "LDA": [5.075, 4.842, 5.045]}, "what_explains_them_in_r²SCAN+rVV10": {"angles_deg": [90.8, 89.4, 90.0], "volume_per_cation_site_A3": 31.82, "density_g_per_cm3": 10.499, "by_element": {"Al": {"coordination": 5.2, "bond_A": 1.917, "bader_charge_e": 2.6, "mean_born_charge_e": 3.42, "shift_against_O_pm_per_MV_per_cm": 0.39, "shift_against_O_pm_per_percent_of_strain": -1.7}, "Hf": {"coordination": 6.8, "bond_A": 2.112, "bader_charge_e": 2.72, "mean_born_charge_e": 5.2, "shift_against_O_pm_per_MV_per_cm": 0.67, "shift_against_O_pm_per_percent_of_strain": -0.7}, "Ta": {"coordination": 6.6, "bond_A": 2.029, "bader_charge_e": 3.04, "mean_born_charge_e": 6.11, "shift_against_O_pm_per_MV_per_cm": 0.52, "shift_against_O_pm_per_percent_of_strain": -0.37}, "O": {"coordination": 3.3, "bond_A": 2.09, "bader_charge_e": -1.37, "mean_born_charge_e": -2.57}}, "mean_stress_in_the_plane_GPa": -9.8, "anions'_mean_polar_shift_A": 0.278, "effective_polar_frequency_per_cm": 330, "ions'_part_of_the_permittivity_33": {"linear": 16.6, "between fields of ±1 MV/cm": 16.6}, "with_the_ions_clamped": {"e33_C_per_m2": 0.62, "C33_GPa": 474}, "ions'_part_of_e33_C_per_m2": {"linear": -1.45, "between strains of ±0.5%": -1.44}}}, "tetragonal (P4₂/nmc)": {"orientation": "It has its fourfold axis along the film's normal.", "mean_static_permittivity": {"r²SCAN+rVV10": 23.6, "r²SCAN": 23.3, "PBEsol": 24.1, "LDA": 24.6}, "static_permittivity_normal_to_the_film": {"r²SCAN+rVV10": 17.0, "r²SCAN": 17.0, "PBEsol": 18.0, "LDA": 18.0}, "static_permittivity's_principal_values": {"r²SCAN+rVV10": [17.0, 23.7, 30.2], "r²SCAN": [16.9, 21.6, 31.5], "PBEsol": [18.0, 23.5, 30.9], "LDA": [17.8, 26.1, 29.9]}, "mean_optical_permittivity": {"r²SCAN+rVV10": 4.66, "r²SCAN": 4.62, "PBEsol": 5.05, "LDA": 5.09}, "gap_eV": {"r²SCAN+rVV10": 4.31, "r²SCAN": 4.31, "PBEsol": 3.8, "LDA": 3.8, "HSE06": 5.47}, "lattice_constants_A": {"r²SCAN+rVV10": [5.129, 4.88, 5.252], "r²SCAN": [5.151, 4.891, 5.284], "PBEsol": [5.125, 4.881, 5.253], "LDA": [5.075, 4.842, 5.183]}, "share_of_Hf_and_Zr_with_eight_bonds_of_those_that_vacancies_allow": {"r²SCAN+rVV10": 0.29, "r²SCAN": 0.18, "PBEsol": 0.25, "LDA": 0.39}, "what_explains_them_in_r²SCAN+rVV10": {"angles_deg": [94.2, 87.9, 90.0], "volume_per_cation_site_A3": 32.74, "density_g_per_cm3": 10.202, "by_element": {"Al": {"coordination": 4.0, "bond_A": 1.796, "bader_charge_e": 2.59, "mean_born_charge_e": 3.25, "shift_against_O_pm_per_MV_per_cm": 0.48}, "Hf": {"coordination": 6.3, "bond_A": 2.108, "bader_charge_e": 2.72, "mean_born_charge_e": 5.14, "shift_against_O_pm_per_MV_per_cm": 0.48}, "Ta": {"coordination": 6.2, "bond_A": 2.024, "bader_charge_e": 3.04, "mean_born_charge_e": 6.12, "shift_against_O_pm_per_MV_per_cm": 0.38}, "O": {"coordination": 3.1, "bond_A": 2.081, "bader_charge_e": -1.37, "mean_born_charge_e": -2.54}}, "mean_stress_in_the_plane_GPa": -4.5, "anions'_mean_tetragonal_shift_along_a_b_c_A": [0.02, 0.01, 0.35], "effective_polar_frequency_per_cm": 287, "ions'_part_of_the_permittivity_33": {"linear": 12.5, "between fields of ±1 MV/cm": 12.5}}}, "monoclinic (P2₁/c)": {"orientation": "It has its long axis (when stress-free) along the film's normal and its twofold axis in the film's plane.", "mean_static_permittivity": {"r²SCAN+rVV10": 17.3, "r²SCAN": 17.7, "PBEsol": 18.2, "LDA": 17.4}, "static_permittivity_normal_to_the_film": {"r²SCAN+rVV10": 14.9, "r²SCAN": 15.2, "PBEsol": 15.5, "LDA": 14.8}, "static_permittivity's_principal_values": {"r²SCAN+rVV10": [14.5, 18.6, 18.9], "r²SCAN": [14.8, 19.0, 19.3], "PBEsol": [15.1, 19.5, 19.9], "LDA": [14.5, 18.5, 19.1]}, "mean_optical_permittivity": {"r²SCAN+rVV10": 4.62, "r²SCAN": 4.59, "PBEsol": 5.0, "LDA": 5.03}, "gap_eV": {"r²SCAN+rVV10": 4.14, "r²SCAN": 4.15, "PBEsol": 3.61, "LDA": 3.57, "HSE06": 5.27}, "lattice_constants_A": {"r²SCAN+rVV10": [5.129, 4.88, 5.308], "r²SCAN": [5.151, 4.891, 5.332], "PBEsol": [5.125, 4.881, 5.318], "LDA": [5.075, 4.842, 5.269]}, "what_explains_them_in_r²SCAN+rVV10": {"angles_deg": [97.7, 89.8, 90.0], "volume_per_cation_site_A3": 32.91, "density_g_per_cm3": 10.15, "by_element": {"Al": {"coordination": 5.5, "bond_A": 1.936, "bader_charge_e": 2.6, "mean_born_charge_e": 3.48, "shift_against_O_pm_per_MV_per_cm": 0.61}, "Hf": {"coordination": 6.6, "bond_A": 2.105, "bader_charge_e": 2.71, "mean_born_charge_e": 5.13, "shift_against_O_pm_per_MV_per_cm": 0.39}, "Ta": {"coordination": 6.6, "bond_A": 2.027, "bader_charge_e": 3.04, "mean_born_charge_e": 6.21, "shift_against_O_pm_per_MV_per_cm": 0.36}, "O": {"coordination": 3.3, "bond_A": 2.089, "bader_charge_e": -1.36, "mean_born_charge_e": -2.55}}, "mean_stress_in_the_plane_GPa": -7.9, "effective_polar_frequency_per_cm": 357, "ions'_part_of_the_permittivity_33": {"linear": 10.4, "between fields of ±1 MV/cm": 10.4}}}}, "changes": {"from": "HfO2 with Al on 6.25% of the cation sites and Ta on 6.25% of the cation sites, as a (001) film at 0% biaxial strain", "the polar phase's static permittivity normal to the film": {"r²SCAN+rVV10": -1.7, "r²SCAN": -2.4, "PBEsol": -1.7, "LDA": -1.2, "methods_agree_on_the_sign": "yes"}, "the polar phase's e33, in C/m²": {"r²SCAN+rVV10": 0.69, "r²SCAN": 0.83, "PBEsol": 0.66, "LDA": 0.55, "methods_agree_on_the_sign": "yes"}, "the polar phase's d33 with its plane clamped, in pm/V": {"r²SCAN+rVV10": 1.79, "r²SCAN": 2.18, "PBEsol": 1.8, "LDA": 1.47, "methods_agree_on_the_sign": "yes"}, "the monoclinic phase's static permittivity normal to the film, with its long axis (when stress-free) along the film's normal and its twofold axis in the film's plane": {"r²SCAN+rVV10": -0.4, "r²SCAN": -0.4, "PBEsol": -0.5, "LDA": -0.3, "methods_agree_on_the_sign": "yes"}}, "r²SCAN+rVV10_structure_of_the_polar_phase": {"cell_A": [[10.257, 0.0, 0.0], [0.0, 9.759, 0.0], [0.109, -0.14, 10.172]], "fractional_positions": {"Al": "0.9756 0.0109 0.9719; 0.4668 0.5057 0.4812", "Hf": "0.9811 0.9883 0.5068; 0.0170 0.7644 0.7577; 0.0158 0.7646 0.2512; 0.9844 0.4873 0.0018; 0.9875 0.4919 0.4995; 0.0207 0.2604 0.7469; 0.0172 0.2523 0.2466; 0.7644 0.9875 0.7533; 0.7715 0.9871 0.2480; 0.7383 0.7602 0.0043; 0.7302 0.7509 0.5009; 0.7677 0.4897 0.2533; 0.7335 0.2526 0.0054; 0.7351 0.2610 0.5020; 0.4863 0.9894 0.9981; 0.4846 0.9890 0.5035; 0.5148 0.7510 0.7446; 0.5171 0.7605 0.2499; 0.4824 0.4888 0.0053; 0.5172 0.2633 0.7490; 0.2673 0.9879 0.7552; 0.2658 0.9879 0.2491; 0.2311 0.7622 0.0027; 0.2327 0.7590 0.5016; 0.2725 0.4905 0.7472; 0.2644 0.4909 0.2507; 0.2310 0.2521 0.9983; 0.2389 0.2602 0.4996", "Ta": "0.7703 0.4865 0.7546; 0.5170 0.2656 0.2596", "O": "0.8728 0.8611 0.8838; 0.8785 0.8489 0.6310; 0.8685 0.8528 0.3818; 0.8740 0.8422 0.1337; 0.9345 0.5847 0.8164; 0.8139 0.5831 0.5766; 0.9345 0.5882 0.3204; 0.8118 0.5803 0.0665; 0.8660 0.3526 0.8725; 0.8880 0.3566 0.6266; 0.8682 0.3529 0.3757; 0.8811 0.3482 0.1253; 0.9358 0.0893 0.8120; 0.8126 0.0889 0.5727; 0.9328 0.0874 0.3231; 0.8231 0.0794 0.0595; 0.6195 0.8860 0.8731; 0.6296 0.8914 0.6240; 0.6206 0.9015 0.3740; 0.6307 0.8999 0.1237; 0.6916 0.6548 0.8097; 0.5612 0.6457 0.5610; 0.6856 0.6634 0.3161; 0.5671 0.6611 0.0676; 0.6258 0.4021 0.8814; 0.6505 0.3874 0.6418; 0.6067 0.4007 0.3893; 0.6274 0.3946 0.1357; 0.6806 0.1575 0.8280; 0.5670 0.1613 0.5680; 0.6834 0.1727 0.3092; 0.5639 0.1631 0.0791; 0.3692 0.8504 0.8754; 0.3808 0.8506 0.6260; 0.3701 0.8574 0.3752; 0.3851 0.8521 0.1241; 0.4378 0.5851 0.8233; 0.3177 0.5859 0.5606; 0.4341 0.5891 0.3171; 0.3130 0.5853 0.0694; 0.3711 0.3507 0.8771; 0.3925 0.3606 0.6206; 0.3729 0.3579 0.3754; 0.3845 0.3455 0.1317; 0.4383 0.0859 0.8156; 0.3154 0.0871 0.5684; 0.4393 0.0990 0.3172; 0.3158 0.0832 0.0641; 0.1137 0.9074 0.8882; 0.1291 0.8990 0.6322; 0.1196 0.9009 0.3815; 0.1368 0.8887 0.1356; 0.1867 0.6670 0.8145; 0.0642 0.6645 0.5706; 0.1833 0.6622 0.3210; 0.0636 0.6588 0.0679; 0.1208 0.3992 0.8734; 0.1365 0.3985 0.6233; 0.1193 0.3948 0.3734; 0.1313 0.3914 0.1236; 0.1888 0.1658 0.8120; 0.0664 0.1645 0.5636; 0.1890 0.1643 0.3132; 0.0629 0.1494 0.0585"}}, "notes_on_the_results": {"doubts": ["In every method the tetragonal cell has distorted with the cell's own period, and only 18 to 39% of the Hf and Zr that could have eight bonds keep them. That can halve its permittivity."]}, "run_times": ["one phase's search with PET-MAD, and its r²SCAN+rVV10 relaxations in our DFT code, 6 runs (96 atoms): 275 to 509 s each on 4 vCPUs (AMD EPYC).", "one phase's r²SCAN+rVV10 relaxations in our DFT code as a clamped film, with starts and steps from PET-MAD, 3 runs (96 atoms): 370 to 904 s each on 8 vCPUs (Intel Xeon).", "r²SCAN+rVV10 relaxations and responses to fields and strains, for 3 phases, in our DFT code (96 atoms): 6,706 s on 16 vCPUs (Intel Xeon).", "the phases relaxed again in r²SCAN, in our DFT code, with steps from PET-MAD (96 atoms): 493 s on 8 vCPUs (Intel Xeon).", "r²SCAN relaxations and responses to fields and strains, for 3 phases, in our DFT code (96 atoms): 4,355 s on 16 vCPUs (Intel Xeon).", "the phases relaxed again in PBEsol, in our DFT code, with steps from PET-MAD (96 atoms): 207 s on 8 vCPUs (Intel Xeon).", "PBEsol relaxations and responses to fields and strains, for 3 phases, in our DFT code (96 atoms): 4,256 s on 16 vCPUs (Intel Xeon).", "the phases relaxed again in LDA, in our DFT code, with steps from PET-MAD (96 atoms): 235 s on 8 vCPUs (Intel Xeon).", "LDA relaxations and responses to fields and strains, for 3 phases, in our DFT code (96 atoms): 1,000 s on 16 vCPUs (AMD EPYC).", "HSE06 single points in our DFT code, with a search for lower electronic states (96 atoms): 33 s on one H100."]}